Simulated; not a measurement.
{"formula": "Sr4CrTaO8", "space_group": "Cmmm", "property": "relaxed structure and formation energy", "method": {"name": "r²SCAN+U (U = 1 eV on Cr)", "program": "dft", "known_error": "On oxides and halides with a U in our tests, it missed measured formation enthalpies by 0.03 eV per atom and volumes by 1% on average. Its competing phases and elements may have used any of our builds. Put on one zero, their energies agreed within 0.13 meV per atom in nine of ten, but about one magnetic run in fifty ended in another state."}, "notes": ["A learned potential took the relaxation's first steps, and DFT finished it. No distortion of lower symmetry was looked for, except any that an order of spins or orbitals brings, so the crystal may be unstable against one.", "The values with spin–orbit coupling rest on a further run, with no atom moved and the spins started along c. All the others leave it out.", "The hull is built from a list of measured and predicted phases of these elements, in the same method. Most of those were relaxed by a learned potential and then loosely by DFT, which in a few left the potential's cell as it was.", "The energies of the metals with a U, and of O₂, F₂ and Cl₂, each have a shift that is fitted to measured formation enthalpies.", "A label such as Sr1 counts that element's sites, in the structure's order.", "The formation energy is relative to fcc Sr (ferromagnetic in r²SCAN, unlike the real metal; the moments lower that metal by about 8 meV per Sr atom), Cr's fitted energy, bcc Ta and O₂'s fitted energy.", "Our list of phases has no other structure of this formula, so none was compared.", "Its gap is called direct or indirect in the zone of the magnetic cell, which is twice as large as the crystal's primitive cell and folds its bands.", "In our tests on oxides, the gap in r²SCAN with a U missed measured ones by 0.5 eV on average, and was about as often too wide as too narrow.", "r²SCAN+U can choose the wrong magnetic order, or give one to a crystal that really has none."], "structure": {"cell": {"a": 5.545, "b": 12.671, "c": 5.537}, "sites": [["Sr", "4i", 0, 0.3515, 0], ["Sr", "4j", 0, 0.145, 0.5], ["Cr", "2a", 0, 0, 0], ["Ta", "2c", 0.5, 0, 0.5], ["O", "4i", 0, 0.1602, 0], ["O", "4j", 0, 0.3404, 0.5], ["O", "8o", 0.2501, 0, 0.2513]], "relaxed_in": "r²SCAN+U (U = 1 eV on Cr)", "before_relaxation": {"source": "a guess, made by putting other elements into another crystal's structure, and relaxing or resizing it with learned potentials", "space_group": "Cmmm", "cell": {"a": 5.552, "b": 12.658, "c": 5.544}, "sites": [["Sr", "4i", 0, 0.3514, 0], ["Sr", "4j", 0, 0.1448, 0.5], ["Cr", "2a", 0, 0, 0], ["Ta", "2c", 0.5, 0, 0.5], ["O", "4i", 0, 0.1602, 0], ["O", "4j", 0, 0.3401, 0.5], ["O", "8o", 0.2498, 0, 0.2508]]}}, "values": {"formation_energy_eV_per_atom": -3.178, "energy_above_hull_meV_per_atom": 0, "band_gap_eV": 3.16, "gap_is_direct": false, "least_direct_gap_eV": 3.17, "density_g_per_cm3": 6.07, "volume_Å3_per_atom": 13.89, "magnetic_order": "antiferromagnetic", "kind_of_order_is_decided_in_this_method": true, "net_moment_μB_per_formula_unit": 0.0, "formation_energy_with_spin_orbit_eV_per_atom": -3.178, "band_gap_with_spin_orbit_eV": 3.1, "dimensions_of_bonding": 3, "is_polar": false, "nearest_neighbours_Å": {"Ta–O": 1.95, "Cr–O": 1.96, "Sr–O": 2.42}, "neighbours": {"Sr1": "9 O (1 at 2.42 and 8 at 2.72 to 2.78 Å)", "Sr2": "9 O at 2.48 to 2.78 Å", "Cr": "6 O (4 at 1.96 and 2 at 2.03 Å) [CrO₆ octahedron]", "Ta": "6 O (4 at 1.95 and 2 at 2.02 Å) [TaO₆ octahedron]", "O1": "1 Cr at 2.03 Å and 5 Sr (1 at 2.42, 2 at 2.77 and 2 at 2.78 Å)", "O2": "1 Ta at 2.02 Å and 5 Sr (1 at 2.48, 2 at 2.77 and 2 at 2.78 Å)", "O3": "1 Ta at 1.95 Å, 1 Cr at 1.96 Å (Ta–O–Cr 180°) and 4 Sr (2 at 2.68 and 2 at 2.72 Å)"}, "shortest_distances_of_other_pairs_Å": {"Sr–Cr": 3.32, "Sr–Ta": 3.33, "Sr–Sr": 3.67, "Cr–Ta": 3.92}, "lowest_mixture_of_other_formulas": [{"formula": "Sr2CrTaO6", "space_group": "C2/m", "share_of_atoms": 0.714, "formation_energy_eV_per_atom": -3.21, "structure_is_from": "the Materials Project"}, {"formula": "SrO", "space_group": "Fm-3m", "share_of_atoms": 0.286, "formation_energy_eV_per_atom": -3.05, "structure_is_from": "the Materials Project"}], "energy_above_that_mixture_meV_per_atom": -14}, "notes_on_the_results": {"notes": ["Through its 9 O, Sr1 shares faces with 5 Sr, 2 Cr and 2 Ta, edges with 4 Sr, and corners with 8 Sr and 1 Cr. Through its 9 O, Sr2 shares faces with 5 Sr, 2 Cr and 2 Ta, edges with 4 Sr, and corners with 8 Sr and 1 Ta. Through its 6 O, Cr shares faces with 8 Sr, and corners with 2 Sr and 4 Ta. Through its 6 O, Ta shares faces with 8 Sr, and corners with 2 Sr and 4 Cr.", "The relaxed crystal is itself among the listed phases, one built by analogy with a form of Sr₄FeTaO₈.", "Occupations of the d shells' natural orbitals, out of 1 for each spin, with U = 1 eV on Cr: Cr, majority 0.98 × 2, 0.97, 0.32, 0.28 and minority 0.25, 0.23, 0.11 × 2, 0.10."]}, "run_times": {"relaxation_and_ground_state": ["The learned potential PET-OMat, first guess at the structure, which DFT may not use (14 atoms): 10 s on 4 vCPUs (AMD EPYC).", "r²SCAN+U single point, 10 runs: from 10 s (14 atoms, 36 k-points, spin-polarised, light settings) to 30 s (28 atoms, 18 k-points, spin-polarised, light settings) on 4 vCPUs (AMD EPYC), summing to 2.7 min.", "r²SCAN+U single point, 4 runs (spin-polarised): from 11 s (28 atoms, 24 k-points, light settings) to 45 s (28 atoms, 128 k-points) on 16 vCPUs (AMD EPYC), summing to 83 s.", "r²SCAN+U relaxation (14 atoms, 48 k-points, spin-polarised, 5 steps): 10 s on 16 vCPUs (AMD EPYC).", "r²SCAN+U single point with band energies, 4 runs (28 atoms, spin-polarised): from 11 s (18 k-points, bands at 10 k-points) to 58 s (128 k-points, bands at 80 k-points) on 16 vCPUs (AMD EPYC), summing to 2.5 min.", "r²SCAN+U+SOC single point with band energies (28 atoms, 18 k-points, bands at 10 k-points): 2.3 min on 16 vCPUs (AMD EPYC).", "Together these used 1.9 vCPU-hours."]}}